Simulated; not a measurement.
{"formula": "RbGdBeS3", "space_group": "Cmcm", "property": "band gap", "method": {"name": "HSE06, without phonons or spin–orbit coupling", "program": "dft", "known_error": "In our tests on 150 semiconductors to which it gave 1 to 4 eV, HSE06 missed the measured gap by 0.3 eV on average, and was up to about 1 eV too narrow in ionic ones."}, "notes": ["Whether the gap is direct is judged in the zone of the magnetic cell, which is twice as large as the crystal's primitive cell and folds its bands.", "HSE06 with spin–orbit coupling isn't set up here for magnets.", "The remaining notes are on the crystal's structure and ground state.", "r²SCAN+rVV10 can choose the wrong magnetic order, or give one to a crystal that really has none."], "structure": {"cell": {"a": 3.909, "b": 14.403, "c": 10.495}, "sites": [["Rb", "4c", 0, 0.2626, 0.25], ["Gd", "4a", 0, 0, 0], ["Be", "4c", 0, 0.5436, 0.25], ["S", "4c", 0, 0.9512, 0.25], ["S", "8f", 0, 0.3809, 0.5812]], "relaxed_in": "r²SCAN+rVV10", "starting_structure": "a calculated one from the Open Quantum Materials Database"}, "values": {"band_gap_eV": 3.51, "gap_type": "indirect", "least_direct_gap_eV": 3.61, "band_gap_with_spin_orbit_eV": null}, "ground_state": {"method": "r²SCAN+rVV10", "program": "dft", "energy_above_hull_meV_per_atom": 58, "band_gap_eV": 2.95, "magnetic_order": "antiferromagnetic"}, "run_times": {"this_property": ["HSE06 single point with band energies (24 atoms, 12 k-points, bands at 9 k-points, spin-polarised): 78 s on 16 vCPUs (Intel Xeon)."]}}